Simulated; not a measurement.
{"formula": "AgCuHgSiS4", "space_group": "I-4", "property": "point defect", "of": {"defect": "Hg on Ag's site"}, "method": {"name": "r²SCAN supercell at one k-point, searched from several starting structures in PBEsol, corrected for its size, and set against HSE06's band edges", "program": "VASP 6.6.1, with our DFT code for the band edges and the permittivity, and pydefect 0.10.1 for the correction", "known_error": "This sort of defect wasn't checked systematically, but donors' levels deeper than 0.1 eV were 0.4 eV from measured ones on average, and anion vacancies' 0.6 eV; formation energies were 0.5 eV off for Schottky and Frenkel pairs, nearly all in halides, and a like calculation of neutral oxygen vacancies was 0.8 eV off."}, "notes": ["Charges from +1 to −1 were calculated, in a supercell of 48 atoms whose images lie 10.3 Å apart. There, at one mean-value k-point, away from Γ, VASP relaxed eleven defect structures with PBEsol, and then, with r²SCAN, the best at each charge that the defect held. A relaxation stops, often at its first step in the second functional, once it is predicted to gain under 4 meV more in the first or 8 meV in the second, and that gain is counted. One that runs out of steps may have up to 50 meV left. The size correction (after Kumagai and Oba) uses a static permittivity of 10.4 to 15.5 by axis.", "Only the nearest neighbours are listed, so longer bonds may be left out.", "The remaining notes are on the crystal's structure and ground state.", "r²SCAN puts Cu's and Ag's filled d levels too high, so such a compound's gap is typically 0.6 to 1.1 eV too narrow, and can close."], "values": {"host_band_gap_eV": 1.46, "stable_charges": [1, 0], "transition_levels": [{"charges": "+1/0", "above_valence_band_eV": 1.45, "below_conduction_band_eV": 0.01, "kind": "shallow donor"}], "formation_energy_with_fermi_level_at_valence_band_top_eV": {"+1": -0.6, "0": 0.84, "-1": 2.62}, "formation_energy_with_fermi_level_in_mid_gap_eV": 0.13, "growth_for_these_energies": {"favours_the_defect": "most", "chemical_potentials_from_elements_at_0_K_eV": {"Hg": 0.0, "Ag": -0.08}, "in_equilibrium_with": ["the phases into which the crystal would decompose, in its place", "elemental Hg", "solid Ag₂HgSiS₄ (structure by analogy)", "solid HgS from the Materials Project", "solid SiS₂ from the Materials Project"]}, "opposite_growth": {"chemical_potentials_from_elements_at_0_K_eV": {"Hg": 0.0, "Ag": -0.06}, "in_equilibrium_with": ["the phases into which the crystal would decompose, in its place", "solid Ag₂HgSiS₄ (structure by analogy)", "solid Cu₂HgSiS₄ from the Materials Project", "solid Cu₃SiS₄ from Alexandria"], "adds_to_formation_energy_eV": 0.02}}, "structure": {"cell": {"a": 5.574, "c": 10.657}, "sites": [["Ag", "2a", 0, 0, 0], ["Cu", "2b", 0, 0, 0.5], ["Hg", "2c", 0, 0.5, 0.25], ["Si", "2d", 0, 0.5, 0.75], ["S", "8g", 0.197, 0.2662, 0.6277]], "relaxed_in": "r²SCAN", "starting_structure": "a calculated one from the Open Quantum Materials Database"}, "ground_state": {"method": "r²SCAN", "program": "our DFT code", "energy_above_hull_meV_per_atom": 7, "magnetic_order": "none"}, "notes_on_the_results": {"notes": ["Aligned by the mean electrostatic potential, HSE06's valence-band top lies 0.65 eV below r²SCAN's, and its conduction-band bottom 0.20 eV above r²SCAN's, whose gap is 0.62 eV with the supercell's settings. These values leave out spin–orbit coupling, which narrows the ground state's gap by 0.03 eV. Unless it is said below, a deep level stays put while those edges move, so its depth changes by that edge's shift.", "The level (+1/0) is shallow: no deeper state of its electron was found by a search that began in PBEsol, and a hydrogen-like model with a calculated band mass of 0.19 free-electron masses binds it by roughly 0.014 eV. No negative state was found to be stable in the gap (though the crossing (+1/−1) lies only 0.15 eV inside the conduction band).", "At a charge of +1, it has 4 S at 2.56 Å, where Ag had 4 S at 2.53 Å.", "At a charge of −1 it or the atoms near it can rearrange, but the best such structure that was found misses being stable by 0.31 eV where it comes nearest: it has 3 S at 2.58 to 2.72 Å and 1 Hg at 2.66 Å, where Ag had 4 S at 2.53 Å (of which 1 S is now 3.71 Å away), and lies 1.4 Å off the site, and one S atom has moved 1.0 Å off its site.", "These energies put the crystal 7 meV per atom above its competing phases of other formulas, which is within the functional's error, so it is taken as level with them, which narrows the chemical potentials' range or fixes them.", "At a charge of −1 the extra electrons spread widely from each of the search's usual starting structures that settled in PBEsol, whose conduction band lies too low. So four distorted starting structures were relaxed again at a k-point where that band lies 0.53 eV higher. The lowest structure that kept those electrons localised was relaxed in r²SCAN at the usual k-point, and kept them there too.", "With the Fermi level less than 0.60 eV above the valence-band top its energy is below zero, so it would form until it had pushed the Fermi level back."]}, "run_times": {"this_property": ["Our DFT code, r²SCAN single point (8 atoms, 4×4×4 k-mesh): 6 s on 4 vCPUs (AMD EPYC).", "Our DFT code, HSE06 single point with band energies (8 atoms, 5×5×5 k-mesh, bands at 2 k-points): 60 s on 16 vCPUs (AMD EPYC).", "Our DFT code, r²SCAN single point with band energies (8 atoms, 128 k-points, bands at 4 k-points): 11 s on 4 vCPUs (AMD EPYC).", "Our DFT code, r²SCAN DFPT Γ-point phonons, permittivity and Born charges with their ground state (8 atoms, 245 k-points, 980-point k-mesh for the density and further k-points of its own for the field's response): 62 s on 16 vCPUs (AMD EPYC).", "pydefect, finite-size charge corrections, 11 runs: 2 to 3 s each on 4 vCPUs, summing to 23 s.", "Its runs, timed or not, include those on the perfect crystal, and any on an element, but not those behind its hull of competing phases."]}}